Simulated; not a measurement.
{"step": "CH3CH(CH2)NC(CH3)NCH(CH3)CH3* → CH3CH(CH2)NC(CH2)NCH(CH3)CH3* + H*", "face": "NiSi(010)", "about": "Part of a network of reactions for the thermal atomic layer deposition of NiSi on itself. The slab was cut from the crystal at rev-vdW-DF2's lattice (a = 5.156, b = 3.364, c = 5.600 Å), and is 6.7 Å thick, with its lowest 40% of atoms held and Ni and Si outermost. In rev-vdW-DF2 its surface energy is 16% above that of the lowest face that was tried, (111), at chemical potentials midway between those of the film's equilibria with its two neighbouring solids. In rev-vdW-DF2's tests of this slab with Cl, CO and an adatom, a finer k-mesh than the energies' moved an energy of adsorption by up to 0.01 eV (0.9%), a wider cell (where the site was the same) by 0.05 eV (3.9%), and more held layers by 0.03 eV (2.3%), where the percentages are of those energies' mean size. Large adsorbates in the wide cell also shift the top atoms sideways, by up to 0.5 Å, which those tests don't cover. ", "method": "Plane-wave PAW DFT in our DFT code. rev-vdW-DF2 made the structures and vibrations, from starts that learned potentials proposed, and r²SCAN+rVV10, optB88-vdW and RPBE are single points on those structures. optB88-vdW is close kin to rev-vdW-DF2, so their agreement shows little, and RPBE has no dispersion, so it binds large fragments too weakly. A star marks what is adsorbed. Each fragment is alone in its cell on a clean face, where a film that grows is crowded and rough. Energies are electronic, with no zero-point energy unless they say so. The slab is Ni60Si60, with its lowest 48 atoms held, in a cell of 1.73 nm² by 25 Å, with a dipole correction. Its k-mesh is 2×2 shifted for structures and 3×3 shifted for energies, which are extrapolated from a Gaussian smearing of 0.2 eV. Each energy had a search for lower electronic states. rev-vdW-DF2's also tested for a magnet, and the other methods have spin only where it found one. Wavenumbers are with the slab held still, so by the reduced mass the stretch of a bond to one of its atoms is too low, by up to about half where that atom is much the lighter. Reactants and products are each at their lowest found, and apart, from runs that aren't among those timed here. Atoms count as bonded within 1.22 times the sum of their covalent radii plus 0.1 Å, and hollows of different stacking aren't told apart.", "search": "The learned potential PET-MAD began 18 scans and 40 guesses with the bonds half made, and refined the lowest, which it also tried at 24 other places. Another learned potential climbed from 32 copies of the lowest tops. DFT tried 3 of the lowest paths, and a lower one may exist. Moves between sites and conformers are taken to be faster than the step. One calculator jumped between all these structures, which is the likely cause of any warning on its trajectory's energy.", "known_errors": ["Against 15 barriers of small molecules on Ru, Rh, Ir and NiAl, derived from measurements (three are those of functionals that match molecular beams, one of them RPBE), the mean absolute error was 0.41 eV (46% of the mean size) in rev-vdW-DF2, 0.50 (55%) in r²SCAN+rVV10, 0.35 (39%) in optB88-vdW and 0.16 (18%) in RPBE. On average rev-vdW-DF2 put the 7 from the gas 0.56 eV (77%) too low, the 5 splittings on the surface 0.29 eV (31%) too low and the 3 recombinations 0.28 eV (22%) too high. In rev-vdW-DF2, 29 differences between them of over 0.2 eV (0.87 on average) were 58% off, and 86% had the right sign. So rev-vdW-DF2 missed our pass mark (0.2 eV and 25%, with differences under 50% off and 85% right in sign). RPBE met it. Trends between faces are barely tested. No measured case had a halogen, a precursor or a large ligand, or was on Mo or a silicide.", "A random 162 steps were searched again on PET-MAD alone, about three times as hard and from another seed. In rev-vdW-DF2 its top was over 0.1 eV lower (about 14% of a typical barrier) in 24, and that much higher in 11. Only 10 of the lower ones were converged saddles that lead to the products, and those were at most 0.5 eV lower.", "As a test of the program alone, VASP made r²SCAN+rVV10 single points on the same structures for 1099 steps of smaller fragments without spin. Its barriers differed from our DFT code's by a mean 0.004 eV (0.6% of their mean size), and by at most 0.03."], "outcome": "The top is a saddle that was converged on DFT's forces, with a negative curvature along its mode. DFT relaxations from its two sides gave the structures before and after it. Those could stop at 0.05 eV/Å, so either may be a shelf and no true minimum.", "top_above_the_reactants_eV": {"rev-vdW-DF2": 0.74, "r²SCAN+rVV10": 0.77, "optB88-vdW": 0.85}, "reaction_energy_eV": {"rev-vdW-DF2": -0.23, "r²SCAN+rVV10": -0.36, "optB88-vdW": -0.16, "signs": "agree"}, "rates": {"about": "By transition-state theory, at kT/h over the highest in free energy of the top and the two sides, with no tunnelling, diffusion or count of equivalent paths. Where two fragments meet, a constant is per site, and is to be multiplied by both coverages. The adsorbate's atoms vibrate harmonically on a rigid slab, with imaginary modes and those under 50 cm⁻¹ raised to that, which understates the entropy of what is loosely bound.", "°C": [200, 300, 400], "forward": {"rev-vdW-DF2_zero_point_change_to_the_top_eV": -0.22, "rev-vdW-DF2_prefactor_over_the_top_at_300_°C_per_s": "2.5e+12", "log10_rate_constant_per_s": {"rev-vdW-DF2": [6.7, 7.8, 8.5], "r²SCAN+rVV10": [6.5, 7.6, 8.3], "optB88-vdW": [5.6, 6.8, 7.7], "RPBE": [5.1, 6.4, 7.4], "range": [1.6, 1.4, 1.1], "range_without_RPBE": [1.1, 1.0, 0.8]}}, "backward": {"rev-vdW-DF2_zero_point_change_to_the_top_eV": -0.07, "rev-vdW-DF2_prefactor_over_the_top_at_300_°C_per_s": "1.0e+13", "log10_rate_constant_per_s": {"rev-vdW-DF2": [3.3, 5.1, 6.3], "r²SCAN+rVV10": [1.7, 3.7, 5.1], "optB88-vdW": [3.0, 4.8, 6.0], "RPBE": [2.9, 4.7, 6.0], "range": [1.6, 1.4, 1.2], "range_without_RPBE": [1.6, 1.4, 1.2]}}}, "in_rev-vdW-DF2": {"apart": {"CH3CH(CH2)NC(CH3)NCH(CH3)CH3*": "C to 1 Si; N to 1 Si (×2)", "CH3CH(CH2)NC(CH2)NCH(CH3)CH3*": "C to 1 Ni; N to 1 Si (×2); C to 1 Si", "H*": "H to 1 Si"}, "along_the_path": {"before": {"eV_against_the_top_on_the_structures_mesh": -0.77, "parting_C12–H13_Å": 1.1, "bonded": "C to 1 Si; N to 1 Si (×2)"}, "top": {"eV_against_the_top_on_the_structures_mesh": 0.0, "parting_C12–H13_Å": 1.61, "bonded": "C to 1 Si; N to 1 Si (×2); H to 2 Ni"}, "after": {"eV_against_the_top_on_the_structures_mesh": -0.15, "parting_C12–H13_Å": 2.37, "bonded": "C to 1 Si; N to 1 Si (×2); C to 1 Ni; H to 2 Ni and 1 Si"}}, "at_the_top": {"bonds_to_the_slab_Å": {"C1–Si(s)": [1.92], "N10–Si(s)": [1.84], "H13–Ni(s)": [1.68, 1.76], "N16–Si(s)": [1.79]}, "own_bonds_Å": {"C1–C4": 1.54, "C4–C6": 1.53, "C4–N10": 1.5, "N10–C11": 1.36, "C11–C12": 1.41, "C11–N16": 1.41, "N16–C17": 1.49, "C17–C19": 1.53, "C17–C23": 1.52}, "bader_charge_e": -1.9, "bader_charges_e": {"C1": -0.64, "C4": 0.31, "C6": 0.03, "N10": -1.37, "C11": 0.84, "C12": -0.11, "N16": -1.41, "C17": 0.34, "C19": 0.02, "C23": 0.02}, "work_function_eV": {"clean": 5.02, "with_it": 4.17}, "d_band_centre_of_the_bonded_atoms_when_clean_eV": -1.77, "largest_move_of_a_slab_atom_Å": 0.55, "wavenumbers_cm-1": "758i 57 59 91 107 152 155 192 197 239 244 253 257 263 296 336 365 396 412 481 498 539 594 605 670 691 731 746 832 834 885 898 911 932 942 955 989 997 1033 1093 1099 1110 1144 1150 1161 1210 1261 1282 1288 1318 1337 1346 1352 1359 1381 1391 1413 1419 1437 1438 1444 1444 1457 2818 2836 2839 2921 2933 2943 2964 2977 3002 3010 3013 3020 3025 3054 3145", "structure_Å": "C1 0.00 0.00 1.86; H2 1.01 0.44 1.95; H3 -0.63 0.55 2.58; C4 0.11 -1.49 2.22; H5 1.05 -1.86 1.76; C6 0.22 -1.73 3.72; H7 1.02 -1.11 4.13; H8 -0.72 -1.47 4.24; H9 0.45 -2.78 3.94; N10 -0.93 -2.40 1.63; C11 -2.25 -2.31 1.93; C12 -2.92 -1.13 2.34; H13 -3.83 -0.91 1.04; H14 -3.87 -1.28 2.86; H15 -2.37 -0.24 2.64; N16 -3.05 -3.41 1.56; C17 -3.12 -4.58 2.47; H18 -3.60 -5.38 1.87; C19 -4.05 -4.28 3.66; H20 -4.18 -5.18 4.28; H21 -5.03 -3.94 3.30; H22 -3.62 -3.49 4.29; C23 -1.77 -5.11 2.94; H24 -1.11 -5.36 2.08; H25 -1.92 -6.04 3.51; H26 -1.24 -4.39 3.57; Si(s) -0.66 0.35 0.09; Si(s) -0.48 -3.29 0.08; Ni(s) -2.96 0.14 0.06; Ni(s) -5.07 -1.22 -0.17; Si(s) -4.05 -3.38 0.08"}}, "notes": ["Whatever has over nine atoms other than H is in a wider cell than the rest. Each energy is taken against its own cell's clean slab."], "doubts": ["Some of these results are doubtful; see the notes after them."], "notes_on_the_results": {"doubts": ["CH3CH(CH2)NC(CH2)NCH(CH3)CH3* moves distant atoms of the slab by up to 0.48 Å, so its energy may include a change of the face itself."]}, "run_times": ["a search for a fragment's poses with the learned potential PET-MAD (146 atoms): 1,293 s on 16 vCPUs (AMD EPYC).", "a search for a step's saddles with the learned potential PET-MAD (146 atoms): 1,487 s on 16 vCPUs (Intel Xeon).", "rev-vdW-DF2 search for a saddle and its ends in our DFT code, with the learned potential PET-MAD choosing the steps (146 atoms): 1,811 s on 16 vCPUs (AMD EPYC).", "rev-vdW-DF2 relaxation of a slab in our DFT code (120 atoms): 128 s on 16 vCPUs (Intel Xeon).", "rev-vdW-DF2 single point on a slab in our DFT code, with a search for lower electronic states, 2 runs (120 atoms): 95 to 746 s each on 16 vCPUs (Intel Xeon).", "r²SCAN+rVV10 single point on a slab in our DFT code, with a search for lower electronic states, 2 runs (120 to 146 atoms): 472 to 529 s each on 16 vCPUs (Intel Xeon).", "optB88-vdW single point on a slab in our DFT code, with a search for lower electronic states, 2 runs (120 to 146 atoms): 104 to 124 s each on 16 vCPUs (AMD EPYC).", "RPBE single point on a slab in our DFT code, with a search for lower electronic states, 2 runs (120 to 146 atoms): 119 to 228 s each on 16 vCPUs (Intel Xeon).", "searches for saddles and their ends with a learned potential, and not DFT (146 atoms): 26 s on one shared H100.", "a run of our DFT code that needed more memory (146 atoms): 827 s on 16 vCPUs (Intel Xeon).", "rev-vdW-DF2 single point on a slab in our DFT code, with a search for lower electronic states (146 atoms): 392 s on 32 vCPUs (AMD EPYC).", "rev-vdW-DF2 force constants of an adsorbate by finite differences in our DFT code, 5 runs (146 atoms): 1,059 to 2,358 s each on 16 vCPUs (AMD EPYC, Intel Xeon)."]}